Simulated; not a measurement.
{"formula": "HfNiAuAl", "space_group": "P-3m1", "property": "plasma frequency and Fermi velocity", "method": {"name": "r²SCAN", "program": "The DFT code and BoltzTraP2 26.3.1", "known_error": "In our tests on 28 metals, its plasma frequencies missed the measured ones by 13% in the median and were mostly too high, most of all in the magnets Fe and FeSn, at 1.7 and 2.6 times the measured."}, "notes": ["BoltzTraP2 interpolated the bands from 198 irreducible k-points. The sums over the Fermi surface are at 300 K, without spin–orbit coupling. The plasma frequency is Drude's, unscreened. All electrons are taken to have one mean free path λ, which isn't calculated. Correlations that make electrons heavier are left out."], "structure": {"cell": {"a": 4.239, "c": 8.347}, "sites": [["Hf", "2d", "1/3", "2/3", 0.2259], ["Ni", "2d", "1/3", "2/3", 0.9238], ["Au", "2d", "1/3", "2/3", 0.6015], ["Al", "1a", 0, 0, 0], ["Al", "1b", 0, 0, 0.5]], "relaxed_in": "r²SCAN", "starting_structure": "a calculated one from the Open Quantum Materials Database"}, "values": {"plasma_frequency_eV": 3.47, "rms_fermi_velocity_1e5_m_per_s": 4.17, "resistivity_times_mean_free_path_1e-16_ohm_m2": 18.6, "lowest_plasma_frequency_eV": 2.31, "highest_plasma_frequency_eV": 3.92, "resistivity_times_mean_free_path_along_best_axis_1e-16_ohm_m2": 15.5, "resistivity_times_mean_free_path_along_worst_axis_1e-16_ohm_m2": 31.2}, "ground_state": {"method": "r²SCAN", "program": "dft", "energy_above_hull_meV_per_atom": 34, "magnetic_order": "none"}, "notes_on_the_results": {"notes": ["The plasma frequency is 3.92 eV in the ab plane and 2.31 along c, with a root mean square of 3.47. On their own k-mesh, these sums have 0.43 states per eV and atom at the Fermi level.", "The resistivity times λ is 15.5 × 10⁻¹⁶ Ω m² in the ab plane and 31.2 along c, with a harmonic mean of 18.6."]}, "run_times": {"this_property": ["r²SCAN single point with band energies (8 atoms, 405 k-points, bands at 84 k-points): 14 s on 4 vCPUs (AMD EPYC).", "r²SCAN single point with band energies, 2 runs (8 atoms, 405 k-points): 9 s (bands at 198 k-points) and 15 s (bands at 320 k-points) on 16 vCPUs (AMD EPYC).", "BoltzTraP2, band interpolation and Boltzmann transport, 2 runs (8 atoms, 6 bands): 4 s (84 irreducible k-points) and 5 s (198 irreducible k-points) on 4 vCPUs (AMD EPYC).", "Together these used 7.9 vCPU-minutes."]}}